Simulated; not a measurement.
{"formula": "Nb8Ir", "space_group": "Fmmm", "property": "electric field gradients and quadrupole couplings", "method": {"name": "r²SCAN", "program": "dft", "known_error": "These runs use's own PAW data, which differ from the ground state's."}, "notes": ["The gradients are for atoms at rest. Vzz is the tensor's principal value of largest size. A coupling is the size of eQVzz/h, for the isotope's tabulated quadrupole moment Q (Stone, IAEA, INDC(NDS)-0833, 2021). A site's number counts its element's sites in the structure's order.", "Spin–orbit coupling is left out, which can move the gradients at and beside Ir. In our tests it moved some heavy elements' by next to nothing, and Bi's in Bi₂Se₃ by over half."], "caution": "Some of these results are doubtful; see the notes after them.", "structure": {"cell": {"a": 4.612, "b": 9.822, "c": 13.843}, "sites": [["Nb", "8h", 0, 0.3356, 0], ["Nb", "8i", 0, 0, 0.3364], ["Nb", "16m", 0, 0.1645, 0.1652], ["Ir", "4a", 0, 0, 0]], "relaxed_in": "r²SCAN", "starting_structure": "a calculated one from the Alexandria database"}, "values": {"sites": {"Nb1": {"Vzz_1e21_V_per_m2": -4.38, "asymmetry": 0.41, "isotope": "93Nb", "quadrupole_coupling_size_MHz": 33.9, "highest_NQR_line_MHz": 5.58}, "Nb2": {"Vzz_1e21_V_per_m2": -3.18, "asymmetry": 0.18, "isotope": "93Nb", "quadrupole_coupling_size_MHz": 24.6, "highest_NQR_line_MHz": 4.08}, "Nb3": {"Vzz_1e21_V_per_m2": -2.27, "asymmetry": 0.59, "isotope": "93Nb", "quadrupole_coupling_size_MHz": 17.5, "highest_NQR_line_MHz": 2.84}, "Ir": {"Vzz_1e21_V_per_m2": -5.99, "asymmetry": 0.69, "Vzz_axis": "along c", "isotope": "191Ir", "quadrupole_coupling_size_MHz": 118, "highest_NQR_line_MHz": 63.7}}}, "ground_state": {"method": "r²SCAN", "program": "dft", "energy_above_hull_meV_per_atom": 14, "magnetic_order": "none"}, "notes_on_the_results": {"notes": ["By Löwdin's projections in the DFT code, Ir's d orbitals hold 7.78 electrons, and dxy + dx²−y² − (dxz + dyz)/2 − dz² is −0.06, with z along the axis of Vzz. These counts move charge from anions to cations, so they compare only between sites with like neighbours, and to about 0.03 electron. A positive imbalance makes Vzz more positive, but uneven p orbitals, which aren't counted, often outweigh it.", "The gradient at Ir is less sure than the known error says.", "At Nb1, Nb2 and Nb3, a coarser mesh of k-points may change the gradient by up to a quarter, or by 0.04 × 10²¹ V/m² where it is small."]}, "run_times": {"this_property": ["r²SCAN single point with electric field gradients (9 atoms, 2,592 k-points): 65 s on 4 vCPUs (Intel Xeon).", "r²SCAN single point with electric field gradients on a coarser k-mesh as a check (9 atoms, 1,372 k-points): 1.9 min on 4 vCPUs (Intel Xeon).", "r²SCAN single point (9 atoms, 648 k-points): 32 s on 4 vCPUs (AMD EPYC).", "Together these used 14 vCPU-minutes."]}}